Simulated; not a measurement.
{"formula": "Na5Al3F14", "space_group": "P4/mnc", "property": "surface energy and band edges", "of": {"face": "(1 0 0)", "termination": "2 Na, with half a plane of F at 0.22 Å and 2 F at 0.69 Å beneath it as cut"}, "method": {"name": "r²SCAN on a slab, with HSE06 for the band edges that are marked so", "program": "dft", "known_error": "In our tests on ten faces, ionisation energies were on average 0.4 eV off in HSE06 and 0.8 in r²SCAN, and up to 1.1 and 1.7 too low (MgO), and seven faces' affinities 0.3 and 0.4 eV off on average, and up to 0.9 and 1.2; the surface energy is untested."}, "notes": ["The band edges are the crystal's own, and leave out the face's states in the gap.", "The cut isn't flat, but goes round some atoms.", "The cut breaks 27.7 Na–F (2.27 to 2.80 Å) and 2.8 Al–F (1.83 Å) bonds per nm², for the two new faces together.", "The slab is bare and stoichiometric. A learned potential (PET-OMat) chose its cut and starting positions, from which r²SCAN relaxed it, with its middle held. A reconstruction may have been missed.", "The remaining notes are on the crystal's structure and ground state.", "The gap of a halide in r²SCAN is typically 25 to 35% too narrow, by our tests."], "caution": "Some of these results are doubtful; see the notes after them.", "structure": {"cell": {"a": 6.952, "c": 10.375}, "sites": [["Na", "2a", 0, 0, 0], ["Na", "8g", 0.2199, 0.7199, 0.25], ["Al", "2b", 0, 0, 0.5], ["Al", "4c", 0, 0.5, 0], ["F", "4e", 0, 0, 0.3272], ["F", "8h", 0.2522, 0.5735, 0], ["F", "16i", 0.0413, 0.3197, 0.1207]], "relaxed_in": "r²SCAN", "starting_structure": "a measured one from the Crystallography Open Database", "slab": {"atoms": 132, "thickness_A": 20.9, "surface_cell": {"a": 6.95, "b": 10.37, "gamma": 90.0}}}, "values": {"surface_energy_J_per_m2": 0.69, "ionisation_energy_eV": 7.34, "electron_affinity_eV": -0.46, "ionisation_energy_hse06_eV": 8.47, "electron_affinity_hse06_eV": -0.71, "filled_surface_states_above_valence_top_eV": 0.73, "tensile_surface_stress_averaged_over_directions_N_per_m": -0.2, "outer_atoms_move_out_from_slab_middle_A": {"Na": -0.29}}, "ground_state": {"method": "r²SCAN", "program": "dft", "energy_above_hull_meV_per_atom": 0, "magnetic_order": "none"}, "notes_on_the_results": {"notes": ["The slab's lowest empty level lies 1.0 eV below the crystal's conduction band. It isn't counted as a state of the face, since it is bound by under 0.7 eV, if at all, and so probably spreads into the vacuum.", "The gap is wider than any in our tests, so the band edges may be off by more than in those.", "Another cut of this face gives 0.69 J/m²."]}, "run_times": {"this_property": ["The learned potential PET-OMat, first guess at the structure, which DFT may not use (44 atoms): 15 s on 4 vCPUs (AMD EPYC).", "The learned potential PET-OMat, screening and relaxations of candidate slabs, 4 runs: from 6.1 min (at most 128 atoms, 1 face) to 20 min (at most 200 atoms, 9 faces) on 16 vCPUs (AMD EPYC), summing to 39 min.", "r²SCAN single point, 11 runs (cell with vacuum): from 15 s (88 atoms, 2 k-points) to 80 s (132 atoms, 6 k-points) on 16 vCPUs (Intel Xeon), summing to 8.2 min.", "r²SCAN single point, 5 runs (44 atoms): from 18 s (3×3×3 k-mesh) to 38 s (9 k-points, cell with vacuum) on 4 vCPUs (Intel Xeon), summing to 2.4 min.", "r²SCAN relaxation in a fixed cell, 8 runs (cell with vacuum): from 31 s (44 atoms, 9 k-points, 5 steps) to 1.9 min (132 atoms, 6 k-points, 6 steps) on 16 vCPUs (Intel Xeon), summing to 9.0 min.", "r²SCAN single point with band energies, 4 runs (cell with vacuum): from 51 s (88 atoms, 9 k-points, bands at 16 k-points) to 2.5 min (132 atoms, 6 k-points, bands at 14 k-points) on 16 vCPUs (Intel Xeon), summing to 6.7 min.", "r²SCAN single point with band energies (44 atoms, 18 k-points, bands at 1 k-point): 19 s on 4 vCPUs (Intel Xeon).", "HSE06 single point with band energies (44 atoms, 18 k-points, bands at 1 k-point): 39 s on 16 vCPUs (Intel Xeon).", "HSE06 single point, 4 runs (cell with vacuum): from 47 s (44 atoms, 4 k-points) to 2.7 min (88 atoms, 4 k-points) on 16 vCPUs (Intel Xeon), summing to 6.6 min.", "Together these used 19 vCPU-hours.", "These runs were for 4 cuts of its faces together."]}}